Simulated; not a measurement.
{"property": "hyperfine couplings of a paramagnetic defect, as ESR and ENDOR would see them", "host": "diamond", "formula": "C", "defect": "N on a site of C next to S on a site of C", "symbol": "N_C–S_C", "charge": 0, "spin_S": "1/2", "method": "Every coupling is calculated by DFT, and not measured, in the plane-wave PAW program VASP 6.6.1 (a patched build), with the tensors as in Szász, Hornos, Marsman and Gali (Phys. Rev. B 88, 075202). Each is under its method's name: the screened hybrid HSE06; DD-PBE0, an unscreened hybrid with a share of 1/ε∞ = 0.173 of exact exchange (with ε∞ from r²SCAN in our DFT code); the meta-GGA r²SCAN; or the GGA PBEsol. With less exact exchange a trapped carrier tends to spread further. The cell has 216 sites, on r²SCAN's lattice from our DFT code, with the Γ point alone, a cutoff of 400 eV and the PAW files C, N and S_GW. The starting structure and the spin came from an earlier search over sites, shapes and spins, in r²SCAN and HSE06 in our DFT code. HSE06 relaxed it at that spin, aiming at forces under 0.05 eV/Å. Each method was then made self-consistent at that one structure and spin, from HSE06's orbitals. The contact term includes VASP's perturbative term for the core's polarisation at C and N, which VASP finds with a GGA's potential in every method. It leaves out the frozen core's polarisation at S. The calculation is scalar-relativistic, with no spin–orbit coupling, and so has no g shift and no orbital term. It has no vibrations either. Nuclear spins, moments and abundances are from EasySpin's table, after Stone (IAEA INDC(NDS)-0658 and 0650).", "lab_check": "For nuclei other than transition-metal guests' own, the method passed its check against 73 measured couplings of 45 centres: HSE06's median error in a coupling's size was 7%, with 65 within 30%. DD-PBE0's was 7%, r²SCAN's 10% and PBEsol's 19%. HSE06's median error in 16 measured quadrupole couplings' sizes was 8%, and 58 of 71 centres had the point group of their source's model. Signs weren't checked, and many of the measured values were read from abstracts or from others' tables. Another 8 measured centres have no finished calculation.", "known_error": "In tests in HSE06 on a few centres, the largest coupling of the atom with the most spin changed by up to 7% in a cell twice as large (5 centres, in SiC, AlN, Si₃N₄ and HfO₂), by up to 3% with a higher cutoff and finer grids (9 centres), and by under 1% when relaxed further (10). In the first two of those tests, weaker couplings changed by up to 11% and 6%. All of those were at the Γ point. For five more centres in smaller cells of InGaZnO₄, In₂O₃ and ZnO, three of them at a mean-value point, the higher cutoff and finer grids changed none by over 4%. In narrower gaps the spin reaches further, and the errors are larger: for Se⁺ in Si, in PBEsol, 512 sites on a mesh changed the nearest Si's coupling by about 20%, and a weaker one by over a factor of two. Each PAW file was tested on a few small radicals or free ions, against all-electron X2C in PySCF in the same functional, with the coupling's operator by our own code. Each isotope below has VASP's error in a for the worst test with s-like spin, and for the worst with pure p or d spin, whose a comes from polarisation alone, where there was such a test. Those errors are percentages of the all-electron HSE06 value, and a positive one lies on the side away from zero. With p or d spin, much of r²SCAN's and PBEsol's difference from HSE06 in a is this error in the core's treatment, so b and the atoms' spins compare the functionals more fairly. The field gradients weren't tested in that way. Quadrupole couplings of B, Zn, Ga, Ge and In may be somewhat off. Searching 61 defects again, with three times the random moves, found a lower state at 7 of their 183 stable charges (4%).", "definitions": "Couplings are for H = S·A·I, with the state's whole spin S, and include the sign of the isotope's magnetic moment. The isotropic part a is the contact term. The axial part b is half of the dipolar principal value of largest size, so an axial tensor has a + 2b along its axis and a − b across it. At g = 2, 28.0 MHz splits a line by 1 mT. Vzz is the electric field gradient's principal value of largest size, and η is |Vxx − Vyy|/|Vzz|. In the methods other than HSE06, b and Vzz are from the principal values whose axes lie nearest to HSE06's. An atom's spin is the net spin, in electrons, of all the space that is nearer to it than to any other atom, so a vacancy's is shared among its neighbours. The parts by angular momentum are those within its PAW sphere, which misses much of a diffuse orbital and can take in some of a neighbour's. Places are in Å from the defect's middle. They and the axes are in the Cartesian frame of the primitive cell below. A small v is a vacancy.", "notes": ["In the search this charge was never the lowest, at any Fermi level in the gap, so it would be seen only out of equilibrium, as after light or irradiation."], "structure_in_HSE06": {"in_words": "One N lies 0.56 Å from a 4-fold site of C, with 3 C at 1.44 to 1.45 Å. One S lies on a 4-fold site of C, with 3 C at 1.67 to 1.77 Å and 1 N at 2.13 Å. Those two atoms are 2.13 Å apart.", "atoms_as_element_x_y_z_spin": ["N 0.60 0.65 0.59 0.02", "S -0.60 -0.65 -0.59 0.27", "C 1.22 1.27 -0.55 0.01", "C -0.54 1.26 1.22 0.01", "C 1.21 -0.51 1.21 0.02", "C -1.64 -1.57 0.34 0.04", "C 0.34 -1.57 -1.65 0.04", "C -1.62 0.35 -1.63 0.11"]}, "spin_on_all_atoms_by_element": {"HSE06": {"C": 0.71, "N": 0.02, "S": 0.27}, "DD-PBE0": {"C": 0.72, "N": 0.02, "S": 0.26}, "r²SCAN": {"C": 0.73, "N": 0.02, "S": 0.25}, "PBEsol": {"C": 0.77, "N": 0.01, "S": 0.22}}, "isotopes": {"³³S": {"I": "3/2", "γ/2π_MHz/T": 3.272, "Q_barn": -0.0678, "natural_abundance_percent": 0.76, "tests_on_radicals": {"with s-like spin": {"all_electron_a_in_HSE06_MHz": 230, "VASP's_error_percent": {"HSE06": 1, "r²SCAN": -3, "PBEsol": 3}}, "with pure p spin": {"all_electron_a_in_HSE06_MHz": 34.3, "VASP's_error_percent": {"HSE06": -1, "r²SCAN": -18, "PBEsol": 18}}, "VASP's_error_in_b_in_HSE06_percent": 0}}, "¹⁴N": {"I": "1", "γ/2π_MHz/T": 3.078, "Q_barn": 0.02044, "natural_abundance_percent": 99.632, "tests_on_radicals": {"with s-like spin": {"all_electron_a_in_HSE06_MHz": 127, "VASP's_error_percent": {"HSE06": 2, "r²SCAN": 13, "PBEsol": 5}}, "with pure p spin": {"all_electron_a_in_HSE06_MHz": 26.2, "VASP's_error_percent": {"HSE06": 6, "r²SCAN": 67, "PBEsol": 22}}, "VASP's_error_in_b_in_HSE06_percent": 3}}, "¹³C": {"I": "1/2", "γ/2π_MHz/T": 10.708, "natural_abundance_percent": 1.07, "tests_on_radicals": {"with s-like spin": {"all_electron_a_in_HSE06_MHz": 288, "VASP's_error_percent": {"HSE06": 1, "r²SCAN": 9, "PBEsol": 5}}, "with pure p spin": {"all_electron_a_in_HSE06_MHz": 83.2, "VASP's_error_percent": {"HSE06": 5, "r²SCAN": 40, "PBEsol": 19}}, "VASP's_error_in_b_in_HSE06_percent": 3}}}, "about_the_shells": "No symmetry was imposed on the runs. The approximate point group has those of the crystal's operations that keep the nearby atoms within 0.07 Å (0.2 Å in a flexible network, if its bonds match), and the main spins and their couplings within 15%, in HSE06 or on a mesh if one was run. Spins and tensors are averaged over it, since the supercell and its k-point often have less symmetry than the defect. Where they split like nuclei by more than that, the group found is too low. A shell is the nuclei of one element that lie about as far from the defect's middle and whose principal values match within about 5% of the largest, by symmetry or by chance. Its values are their mean, and its place, neighbours and axis are those of one of them. Only the defect's own atoms, those with the most spin and the most strongly coupled are given, and none that lies nearly as close to the defect's image in the next cell. The values are for one frozen structure, whose spin can be gathered on fewer atoms than ESR finds. A real centre that hops or tunnels between like distortions shows their average, and one on another of the host's sites may differ.", "approximate_point_group": "Cs", "shells": [{"nucleus": "³³S", "count": 1, "role": "the defect's own and the one with the most spin in HSE06", "place_Å": "-0.60 -0.65 -0.59", "neighbours": "3 C at 1.67 to 1.77 Å", "spin_on_each_atom": {"HSE06": 0.273, "DD-PBE0": 0.262, "r²SCAN": 0.249, "PBEsol": 0.219}, "spin_in_its_sphere_in_HSE06": {"s": 0.004, "p": 0.107, "d": 0.09}, "isotropic_a_MHz": {"HSE06": 5.27, "DD-PBE0": 2.45, "r²SCAN": 11.7, "PBEsol": 2.52}, "axial_b_MHz": {"HSE06": 22.3, "DD-PBE0": 21.3, "r²SCAN": 20.8, "PBEsol": 17.3}, "principal_values_in_HSE06_MHz": [49.9, -19.9, -14.2], "axis_of_b_in_HSE06": "-0.41 0.82 -0.41", "quadrupole_coupling_eQVzz/h_MHz": {"HSE06": 33.4, "DD-PBE0": 33.4, "r²SCAN": 33.4, "PBEsol": 32.8}, "η_in_HSE06": 0.54}, {"nucleus": "¹⁴N", "count": 1, "role": "the defect's own", "place_Å": "0.60 0.65 0.59", "from_the_nearest_atom_with_the_most_spin_Å": 2.13, "neighbours": "3 C at 1.44 to 1.45 Å", "spin_on_each_atom": {"HSE06": 0.017, "DD-PBE0": 0.016, "r²SCAN": 0.015, "PBEsol": 0.015}, "spin_in_its_sphere_in_HSE06": {"p": 0.007}, "isotropic_a_MHz": {"HSE06": 0.44, "DD-PBE0": 0.37, "r²SCAN": 0.91, "PBEsol": 0.03}, "core's_part_of_a_in_HSE06_MHz": -0.6, "axial_b_MHz": {"HSE06": 0.61, "DD-PBE0": 0.6, "r²SCAN": 0.54, "PBEsol": 0.54}, "principal_values_in_HSE06_MHz": [1.66, -0.45, 0.12], "axis_of_b_in_HSE06": "-0.36 0.86 -0.36", "quadrupole_coupling_eQVzz/h_MHz": {"HSE06": -8.56, "DD-PBE0": -8.45, "r²SCAN": -8.46, "PBEsol": -7.84}, "η_in_HSE06": 0.02}, {"nucleus": "¹³C", "count": 1, "place_Å": "-1.62 0.35 -1.63", "from_the_nearest_atom_with_the_most_spin_Å": 1.77, "neighbours": "3 C at 1.49 to 1.53 Å and 1 S at 1.77 Å", "spin_on_each_atom": {"HSE06": 0.112, "DD-PBE0": 0.107, "r²SCAN": 0.104, "PBEsol": 0.088}, "spin_in_its_sphere_in_HSE06": {"s": 0.023, "p": 0.064}, "isotropic_a_MHz": {"HSE06": 174, "DD-PBE0": 166, "r²SCAN": 166, "PBEsol": 143}, "core's_part_of_a_in_HSE06_MHz": -10.7, "axial_b_MHz": {"HSE06": 11.6, "DD-PBE0": 11.1, "r²SCAN": 11.0, "PBEsol": 8.97}, "principal_values_in_HSE06_MHz": [197, 162, 162], "axis_of_b_in_HSE06": "0.58 -0.57 0.58"}, {"nucleus": "¹³C", "count": 2, "place_Å": "0.34 -1.57 -1.64", "from_the_nearest_atom_with_the_most_spin_Å": 1.68, "neighbours": "3 C at 1.50 to 1.54 Å and 1 S at 1.68 Å", "spin_on_each_atom": {"HSE06": 0.043, "DD-PBE0": 0.042, "r²SCAN": 0.037, "PBEsol": 0.037}, "spin_in_its_sphere_in_HSE06": {"s": 0.007, "p": 0.011}, "isotropic_a_MHz": {"HSE06": 60.6, "DD-PBE0": 58.8, "r²SCAN": 56.4, "PBEsol": 52.6}, "core's_part_of_a_in_HSE06_MHz": -0.98, "axial_b_MHz": {"HSE06": 3.36, "DD-PBE0": 3.22, "r²SCAN": 2.9, "PBEsol": 2.65}, "principal_values_in_HSE06_MHz": [67.3, 58.0, 56.4], "axis_of_b_in_HSE06": "-0.47 0.62 0.63"}, {"nucleus": "¹³C", "count": 2, "place_Å": "1.18 -2.37 -0.64", "from_the_nearest_atom_with_the_most_spin_Å": 2.47, "neighbours": "4 C at 1.54 to 1.56 Å", "spin_on_each_atom": {"HSE06": 0.024, "DD-PBE0": 0.024, "r²SCAN": 0.022, "PBEsol": 0.022}, "spin_in_its_sphere_in_HSE06": {"s": 0.006}, "isotropic_a_MHz": {"HSE06": 51.0, "DD-PBE0": 51.1, "r²SCAN": 52.3, "PBEsol": 49.8}, "core's_part_of_a_in_HSE06_MHz": 1.5, "axial_b_MHz": {"HSE06": 0.52, "DD-PBE0": 0.48, "r²SCAN": 0.45, "PBEsol": 0.36}, "principal_values_in_HSE06_MHz": [52.0, 50.6, 50.4], "axis_of_b_in_HSE06": "-0.58 0.59 -0.57"}, {"nucleus": "¹³C", "count": 2, "place_Å": "-1.48 0.31 2.05", "from_the_nearest_atom_with_the_most_spin_Å": 2.95, "neighbours": "4 C at 1.53 to 1.58 Å", "spin_on_each_atom": {"HSE06": 0.012, "DD-PBE0": 0.012, "r²SCAN": 0.012, "PBEsol": 0.013}, "spin_in_its_sphere_in_HSE06": {"s": 0.006, "p": 0.003}, "isotropic_a_MHz": {"HSE06": 49.6, "DD-PBE0": 51.0, "r²SCAN": 51.6, "PBEsol": 55.1}, "core's_part_of_a_in_HSE06_MHz": 0.79, "axial_b_MHz": {"HSE06": 0.87, "DD-PBE0": 0.86, "r²SCAN": 0.92, "PBEsol": 0.8}, "principal_values_in_HSE06_MHz": [51.4, 49.0, 48.5], "axis_of_b_in_HSE06": "-0.30 0.44 0.85"}, {"nucleus": "¹³C", "count": 1, "place_Å": "2.11 0.33 2.11", "from_the_nearest_atom_with_the_most_spin_Å": 3.95, "neighbours": "4 C at 1.51 to 1.55 Å", "spin_on_each_atom": {"HSE06": 0.014, "DD-PBE0": 0.014, "r²SCAN": 0.014, "PBEsol": 0.013}, "spin_in_its_sphere_in_HSE06": {"s": 0.005, "p": 0.007}, "isotropic_a_MHz": {"HSE06": 36.3, "DD-PBE0": 36.6, "r²SCAN": 36.8, "PBEsol": 38.4}, "core's_part_of_a_in_HSE06_MHz": -0.51, "axial_b_MHz": {"HSE06": 1.16, "DD-PBE0": 1.12, "r²SCAN": 1.04, "PBEsol": 0.96}, "principal_values_in_HSE06_MHz": [38.6, 35.2, 35.1], "axis_of_b_in_HSE06": "0.57 0.59 0.57"}, {"nucleus": "¹³C", "count": 2, "place_Å": "2.05 -1.44 0.26", "from_the_nearest_atom_with_the_most_spin_Å": 2.89, "neighbours": "4 C at 1.53 to 1.57 Å", "spin_on_each_atom": {"HSE06": 0.009, "DD-PBE0": 0.009, "r²SCAN": 0.009, "PBEsol": 0.009}, "spin_in_its_sphere_in_HSE06": {"s": 0.004}, "isotropic_a_MHz": {"HSE06": 27.3, "DD-PBE0": 27.3, "r²SCAN": 26.5, "PBEsol": 27.1}, "core's_part_of_a_in_HSE06_MHz": 0.72, "axial_b_MHz": {"HSE06": 0.38, "DD-PBE0": 0.35, "r²SCAN": 0.27, "PBEsol": 0.27}, "principal_values_in_HSE06_MHz": [28.1, 27.3, 26.6]}], "agreement_between_methods": {"about": "Each is against HSE06. The overlap is 1 − Σ|s − s′|/Σ(|s| + |s′|) over all atoms, and is 1 where their spins are the same. The counts and the mean are over the shells above that have a principal value of 5 MHz or more in HSE06, and the mean is of the changes' sizes, in the principal value whose axis lies nearest to that of HSE06's largest.", "DD-PBE0": {"overlap_of_the_atoms'_spins": 0.98, "shells_with_the_same_sign_of_a": "7 of 7", "same_strongest_shell": true, "mean_change_in_the_largest_principal_value_percent": 3}, "r²SCAN": {"overlap_of_the_atoms'_spins": 0.94, "shells_with_the_same_sign_of_a": "7 of 7", "same_strongest_shell": true, "mean_change_in_the_largest_principal_value_percent": 4}, "PBEsol": {"overlap_of_the_atoms'_spins": 0.9, "shells_with_the_same_sign_of_a": "7 of 7", "same_strongest_shell": true, "mean_change_in_the_largest_principal_value_percent": 11}}, "host_crystal": {"space_group": "Fd-3m", "primitive_cell_Å": ["0.0000 1.7799 -1.7799", "-1.7799 -1.7799 0.0000", "0.0000 1.7799 1.7799"], "supercell_matrix": [[-3, 0, 3], [-3, 0, -3], [-3, -6, -3]], "nearest_image_Å": 10.7}, "run_times": ["a rough start in PBEsol or PBEsol+U, an HSE06 relaxation, and the couplings in HSE06 and then in the three other methods, in VASP (216 atoms): 3,824 s on 16 vCPUs (AMD EPYC)."]}